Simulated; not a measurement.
{"formula": "LiNiBr4", "space_group": "P2_1/c", "property": "magnetic ordering temperature, exchange couplings and magnons", "method": {"name": "r²SCAN linear response, with a classical Monte Carlo", "program": "The DFT code and UppASD 6.0.2"}, "notes": ["These values belong to the calculated collinear order, which may well not be the real one, and another order would have others.", "The spins are turned slightly, with all the electrons free to relax, and the energy is mapped on E = −Σ J e·e over pairs of unit vectors, so a positive J favours parallel spins.", "The response leaves out the U with which the crystal was relaxed.", "The model leaves out anisotropy, which can hold a collinear order against a small gain.", "The Curie–Weiss temperature is much rougher than an ordering temperature, and can have the wrong sign where couplings compete.", "A coupling's neighbours are the number of such pairs that an atom of its first site has, on average.", "An element's sites are numbered as they come in the structure.", "The remaining notes are on the crystal's structure and ground state.", "r²SCAN+U+rVV10 can choose the wrong magnetic order, or give one to a crystal that really has none."], "caution": "Some of these results are doubtful; see the notes after them.", "structure": {"cell": {"a": 6.439, "b": 3.716, "c": 12.129, "beta": 104.14}, "sites": [["Li", "2a", 0, 0, 0], ["Ni", "2d", 0.5, 0, 0.5], ["Br", "4e", 0.1416, 0.0048, 0.3783], ["Br", "4e", 0.3947, 0.0405, 0.1199]], "relaxed_in": "r²SCAN+U+rVV10 (U = 2.4 eV on Ni)", "starting_structure": "a calculated one from the Alexandria database"}, "values": {"neel_temperature_K": null, "mean_field_temperature_K": null, "curie_weiss_temperature_K": 4.1, "model_keeps_the_order": false, "magnon_bandwidth_meV": null, "mean_spins_with_what_they_induce_μB": {"Ni": 1.03}, "chief_couplings": [{"pair": "Ni–Ni", "distance_Å": 3.72, "neighbours": 2, "spins": "opposed", "J_meV": -0.91}, {"pair": "Ni–Ni", "distance_Å": 6.34, "neighbours": 2, "spins": "parallel", "J_meV": 0.2}, {"pair": "Ni–Ni", "distance_Å": 6.34, "neighbours": 2, "spins": "opposed", "J_meV": 0.14}, {"pair": "Ni–Ni", "distance_Å": 6.44, "neighbours": 2, "spins": "opposed", "J_meV": -0.14}, {"pair": "Ni–Ni", "distance_Å": 7.43, "neighbours": 2, "spins": "parallel", "J_meV": -1.07}, {"pair": "Ni–Ni", "distance_Å": 7.43, "neighbours": 2, "spins": "parallel", "J_meV": 0.76}, {"pair": "Ni–Ni", "distance_Å": 7.43, "neighbours": 2, "spins": "parallel", "J_meV": 0.46}, {"pair": "Ni–Ni", "distance_Å": 8.24, "neighbours": 4, "spins": "half opposed", "J_meV": 0.62}, {"pair": "Ni–Ni", "distance_Å": 9.5, "neighbours": 4, "spins": "half opposed", "J_meV": -0.04}]}, "ground_state": {"method": "r²SCAN+U+rVV10", "program": "dft", "energy_above_hull_meV_per_atom": 121, "magnetic_order": "antiferromagnetic", "kind_of_order_is_decided_in_this_method": false}, "notes_on_the_results": {"notes": ["In this calculation it is an insulator, with a gap of 0.23 eV. That is judged on a k-mesh, between whose points so narrow a gap may close. The moment on Br2 (0.11 μB) counts as induced, and not as a spin. Induced moments are by Hirshfeld's partitioning.", "All of one atom's couplings add up to: Ni +2.82 meV. In such a sum each counts as positive where it favours this order. The model fades them out between 7 and 14 Å, and each sum is of the faded ones, though the chief couplings are given whole. Pairs that the crystal's symmetry relates have different couplings in this order, which no Heisenberg model on a rigid lattice would give. One cause may be that the order strains the cell, so that the pairs' lengths differ from those listed by up to 0.03 Å. The couplings are therefore averaged, and then add up to: Ni +2.44 meV. In the model, parallel spins lie 0.69 meV per spin above this order, with the structure held.", "Cooled in UppASD, the model ends in a spiral or canted state, 1.5 meV per spin below this order. That gain is 55.0% of the cooled state's energy. In that state the Ni–Ni pairs at 7.43 Å that are parallel in this order have a mean cosine of +0.17, and the Ni–Ni pairs at 8.24 Å that are opposed in this order have a mean cosine of +1.00. That is for the averaged couplings. With those that were calculated, a small turn lowers this order's energy markedly, so a canted state or another order may lie lower.", "In a classical Monte Carlo (UppASD) the cooled state orders at 15 K, against 21 K in mean field. Since that state isn't the collinear order that was calculated, neither of its temperatures is given as a value. Couplings from small turns may not hold so far from the calculated order, so they suggest only that turning some spins would lower it.", "The response is on a k-mesh of 64 points, with a smearing of 0.05 eV.", "The remaining notes are on the crystal's structure and ground state.", "The magnetic order is undecided, since the lowest states are too close to rank with confidence.", "In its magnetic order, a distortion shifts atoms by up to 0.03 Å, which is averaged out in the structure that is given.", "The crystal comes out as a metal with its U, which suits insulators: a U favours moments, and an order of charges or orbitals that would open a gap can be missed."]}, "run_times": {"this_property": ["r²SCAN single point (24 atoms, 30 k-points, spin-polarised, light settings): 52 s on 16 vCPUs (Intel Xeon).", "r²SCAN single point with exchange couplings (24 atoms, 64 k-points, spin-polarised): 13 min on 16 vCPUs (Intel Xeon).", "UppASD, classical Heisenberg Monte Carlo temperature scan with the model's ground state (4 spins and 160 couplings per cell, supercells of some thousands of spins): 3.7 min on 2 vCPUs (AMD EPYC).", "Together these used 3.9 vCPU-hours."]}}